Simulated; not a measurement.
{"material": "amorphous Sn₅₈Zr₂₆In₁₆ oxide", "family": "amorphous oxide semiconductors", "design": {"base": "Sn", "second": "Zr", "second_percent": 26, "third": "In", "third_percent": 16, "fourth": null, "fourth_percent": 0}, "nominal_atomic_percent": {"In": 5.48, "O": 65.75, "Sn": 19.86, "Zr": 8.9}, "method": "The learned potential PET-MAD-S 1.6 cooled 6 melts of about 101 atoms (starting temperature 3700 to 4200 K) at 82 to 270 K/ps, with its pressure corrected to DFT's, to 45% of their starting temperature, and then to 300 K in a few ps. r²SCAN+rVV10 then relaxed each glass's atoms and volume at 0 K. Springs kept the hot anions from pairing. So fast a quench leaves more disorder than a real glass has, and the composition may really crystallise or unmix. VASP then calculated the cells in r²SCAN+rVV10 at one k-point, without spin. A cell counts as relaxed if no force is over 0.15 eV/Å. A learned potential proposes how the ions follow a strain or a field, and directions in which it slides are pinned. That can leave one cell's modulus a fifth too high. The moduli are Voigt's averages, an upper bound. Neighbours are counted within 1.32 times the cation's usual distance to its three nearest anions, and their means are over the cations. The mean bond length averages each kind of bond's median. The formation energy is from the elements' crystals and molecules, whose runs had their own cutoff and k-meshes, with no correction. The electrons' responses are plain r²SCAN's. ε∞ is from our DFT code, by perturbation theory on a 3×3×3 mesh, with the cells as VASP had relaxed them. The ions' part of κ is VASP's, with Born charges from a finite field at one k-point. The spectrum is VASP's, of independent electrons on a 3×3×3 mesh, with the empty bands raised by HSE06's shift. Tauc's line is fitted where α is 30,000 to 200,000 per cm, and no gap is given where it ends well below the cells' lowest transitions. The index is at 633 nm, from our DFT code's ε∞, with that spectrum's dispersion.", "check_against_measurements": {"summary": "Against measurements on dense films and bulk glasses of oxides and oxynitrides, this method's mean error, and its root-mean-square error in a change, were: density 1% low and 5% (45 cases); Young's modulus 18% low and 21% (29 cases); index 1% high and 3% (34 cases); dielectric constant κ 3% low and 37% (76 cases); Tauc gap 13% low and 23% (31 cases, and 1 with no value). Over amorphous materials of all sorts, they were 1% high and 2% for 50 bond lengths, and 1% high and 13% for 53 coordination numbers. No formation energy or thermal conductivity was compared. Those cases had ε∞ from VASP's finite field at one k-point, so the index and κ with our DFT code's ε∞ haven't been compared with measurements.", "properties": {"density": {"bar": "met", "least_change_taken_as_resolved": "12%"}, "Young's modulus": {"bar": "missed, with an error in a change of 21% (23% among films), against a bar of 11% and 64% for predicting no change", "least_change_taken_as_resolved": "26%"}, "refractive index": {"bar": "missed, with an error in a change of 4.1% among films, against a bar of 3.5% and 19% for predicting no change", "least_change_taken_as_resolved": "7%"}, "dielectric constant κ": {"bar": "missed, with an error in a change of 37% (45% among films), against a bar of 15% and 90% for predicting no change", "least_change_taken_as_resolved": "57%"}, "mean bond length": {"bar": "missed, with an error in a change of 2.7% among films, against a bar of 2% and 22% for predicting no change", "least_change_taken_as_resolved": "4%"}, "mean coordination number": {"bar": "missed, with an error in a change of 13% (15% among films), against a bar of 10% and 69% for predicting no change", "least_change_taken_as_resolved": "17%"}}}, "density_g_per_cm3": {"mean": 6.277, "standard_error": 0.065, "cells": 6}, "youngs_modulus_gpa": {"mean": 135.439, "standard_error": 4.644, "cells": 6}, "refractive_index": {"mean": 2.14, "standard_error": 0.014, "cells": 4}, "static_dielectric_constant": {"mean": 16.734, "standard_error": 0.841, "cells": 4}, "tauc_gap_ev": {"mean": 3.015, "standard_error": 0.084, "cells": 4}, "mean_coordination": {"mean": 6.062, "standard_error": 0.039, "cells": 6}, "mean_bond_length_angstrom": {"mean": 2.104, "standard_error": 0.003, "cells": 6}, "formation_energy_ev_per_atom": {"mean": -2.245, "standard_error": 0.009, "cells": 6}, "reuss_lower_bound_on_youngs_modulus_gpa": 128.611, "neighbours": {"In": {"O": {"number": 5.853, "median_distance_angstrom": 2.162}}, "O": {"In": {"number": 0.499, "median_distance_angstrom": 2.162}, "Sn": {"number": 1.764, "median_distance_angstrom": 2.067}, "Zr": {"number": 0.897, "median_distance_angstrom": 2.145}}, "Sn": {"O": {"number": 5.867, "median_distance_angstrom": 2.067}}, "Zr": {"O": {"number": 6.63, "median_distance_angstrom": 2.145}}}, "spectrum": {"note": "Near and below the gap it includes the defect states that so fast a quench leaves.", "photon_energy_ev": [2.0, 2.5, 3.0, 3.5, 4.0, 4.5, 5.0, 5.5, 6.0], "epsilon_2": [0.0, 0.008, 0.019, 0.134, 0.442, 0.77, 1.176, 1.553, 2.077]}, "notes_on_the_results": {"remarks": ["1 of the 6 melts showed Bragg peaks at first, and ended amorphous only when cooled again, faster.", "HSE06's highest filled and lowest empty levels at Γ, which may be a defect's, lie 2.85, 2.75, 3.17, 2.40 eV apart in the cells. It puts the six levels on each side of the gap 1.10 eV further apart, on average, than r²SCAN does.", "Tauc's line is fitted to the cells' mean r²SCAN spectrum of independent electrons, raised by that much, where α is 30,000 to 200,000 cm⁻¹. α first reaches 10,000 cm⁻¹ at 3.50 eV and 100,000 cm⁻¹ at 4.80 eV.", "The cells' own indices are 2.107, 2.139, 2.139, 2.176, and those cells' mean density is 6.353 g/cm³."]}, "run_times": ["r²SCAN response to a field in our DFT code, 4 runs (97 to 102 atoms): 27 to 35 s each on one H100."]}